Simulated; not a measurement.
{"formula": "Ca5Au5Zn2", "space_group": "C2/m", "property": "orbital make-up of the electronic states", "method": {"name": "r²SCAN, with Löwdin's projections of the states", "program": "our DFT code", "known_error": "In our tests on 61 crystals, our DFT code and VASP agreed within 0.05 eV on a centre and 1 point on a share nine times in ten, but another choice of orbitals often changes a share by 10 to 60% of itself, and typically moves a centre by 0.1 eV, or by 0.3 for an early metal's d and 0.7 for a metal's p."}, "notes": ["Our DFT code projects the states on free atoms' orbitals, made orthogonal by Löwdin's method, and our own script averages over energy, so counts and shares are approximate.", "A shell's centre is the mean energy of the middle 80% of its filled states, over all its element's atoms, and its marks are the means around their 10% and 90% points. Its count includes its share of the bonds, so a formally empty shell has one too.", "In our tests against measurement (in arXiv:1505.05245 and arXiv:2007.11150), r²SCAN put the d states of Zn and Cd 1.6 to 3.2 eV too high.", "Energies are from the Fermi level, and states are counted down to −12 eV, or −17 for Zn 3d. A shell may have gaps between its marks, so its centre is a mean and needn't be a level. Weight in a distant band can pull a mark far out, and the centre too.", "Densities of states are of both spins, and are converged to about 5%, except beside narrow peaks and in dips. Those at the Fermi level are averaged over about 0.1 eV, so beside a steep edge they take in its tail.", "The empty d shell of Ca is projected on for the shares, and not for the counts.", "The d shell of Ca is wide enough to take in part of the neighbours' states, so its weight at the Fermi level can be too high.", "These states are calculated without spin–orbit coupling, which would split Au 5d."], "caution": "Some of these results are doubtful; see the notes after them.", "values": {"filled_shells": {"Au 5d": {"electrons_per_atom": 9.8, "centre_eV": -4.8, "lower_mark_eV": -5.6, "upper_mark_eV": -4.0}, "Zn 3d": {"electrons_per_atom": 10.0, "centre_eV": -7.77, "lower_mark_eV": -7.9, "upper_mark_eV": -7.2}}, "states_at_the_fermi_level_per_eV_per_atom": 0.5, "mean_states_per_eV_per_atom_in_ranges_from_the_fermi_level": {"−1.5 to 0 eV": 0.33, "−0.3 to 0 eV": 0.42, "0 to 0.3 eV": 0.55, "0 to 1.5 eV": 0.59}, "shares_at_the_fermi_level_percent": {"Ca 3d": 39, "Au 5d": 4, "the rest": 57}, "states_at_the_fermi_level_per_eV_per_atom_of_its_element": {"Ca 3d": 0.46, "Au 5d": 0.047, "Zn 3d": 0.005}}, "structure": {"cell": {"a": 15.507, "b": 4.255, "c": 11.273, "beta": 130.23}, "sites": [["Ca", "2a", 0, 0, 0], ["Ca", "4i", 0.0992, 0, 0.4146], ["Ca", "4i", 0.2003, 0, 0.8262], ["Au", "2d", 0, 0.5, 0.5], ["Au", "4i", 0.2619, 0, 0.334], ["Au", "4i", 0.4382, 0, 0.1517], ["Zn", "4i", 0.355, 0, 0.7379]], "relaxed_in": "r²SCAN", "starting_structure": "a calculated one from the Alexandria database"}, "ground_state": {"method": "r²SCAN", "program": "our DFT code", "energy_above_hull_meV_per_atom": 70, "magnetic_order": "none"}, "notes_on_the_results": {"notes": ["Within 1.5 eV of the Fermi level the density of states, per eV and atom and averaged over about 0.1 eV, is highest (0.71) at +0.45 eV. Within 1.5 eV of the Fermi level it is lowest (0.18) at −1.45 eV.", "The rest of the states lies in shells that aren't named, such as most elements' outer s, or in no orbital, as between the atoms. At the Fermi level it is so large that the named shells are a poor description. Most metals' empty p shells aren't projected on, so their neighbours' counts and shares take in part of that weight."]}, "run_times": {"this_property": ["Our DFT code, r²SCAN single point with density of states, 2 runs (12 atoms, 9×9×9 k-mesh, 16×16×16 k-mesh for the density of states): 4.7 to 5.0 min each on 16 vCPUs (AMD EPYC).", "Of these, the runs added for the analysis of the shells (methods run: r²SCAN) used 79 vCPU-minutes.", "Of these, the runs added for the analysis of the Fermi level (methods run: r²SCAN) used 75 vCPU-minutes.", "A calculation may also rest on runs that weren't added for it."]}}